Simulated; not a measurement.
{"formula": "KSn2I5", "space_group": "I4/mcm", "property": "Mössbauer parameters", "of": {"nucleus": "119Sn"}, "method": {"name": "r²SCAN+rVV10", "program": "dft", "known_error": "In our tests its isomer shifts missed 27 measured ones by 0.12 mm/s on average, and its splittings were typically a quarter off, and too large for tin(II)."}, "notes": ["The parameters are for atoms at rest. Velocities are for the γ ray of 23.87 keV. The splitting has the sign of eQVzz, for the excited level's tabulated quadrupole moment Q of −132 mb (Stone, IAEA, INDC(NDS)-0833, 2021).", "The isomer shift is against CaSnO₃ or SnO₂, from the density at the nucleus by a straight line that is fitted to the measured shifts of 27 sites. How well it ranks similar crystals hasn't been tested.", "Spin–orbit coupling is left out, which can move the gradients at and beside Sn and I. In our tests it moved some heavy elements' by next to nothing, and Bi's in Bi₂Se₃ by over half.", "The remaining notes are on the crystal's structure and ground state.", "The gap of a halide in r²SCAN+rVV10 is typically 25 to 35% too narrow, by our tests.", "With spin–orbit coupling a gap in r²SCAN+rVV10 is usually too narrow, so it needn't be nearer the real one than the gap without."], "values": {"sites": {"Sn": {"isomer_shift_mm_per_s": 3.81, "quadrupole_splitting_mm_per_s": -0.96, "Vzz_1e21_V_per_m2": 11.1, "asymmetry": 0.54, "Vzz_axis": "at right angles to c"}}}, "structure": {"cell": {"a": 8.832, "c": 15.467}, "sites": [["K", "4a", 0, 0, 0.25], ["Sn", "8h", 0.1759, 0.6759, 0], ["I", "4c", 0, 0, 0], ["I", "16l", 0.1588, 0.6588, 0.3603]], "relaxed_in": "r²SCAN+rVV10", "starting_structure": "a calculated one from the Materials Project"}, "ground_state": {"method": "r²SCAN+rVV10", "program": "dft", "energy_above_hull_meV_per_atom": 4, "magnetic_order": "none"}, "notes_on_the_results": {"notes": ["By Löwdin's projections, Sn's valence shell holds 1.94 s and 1.68 p electrons, of which the p orbital along the axis of Vzz holds 0.50 electrons, and the two across it 0.59 each on average. These counts move charge from anions to cations, so they compare only between sites with like neighbours, and to about 0.03 electron. In our tests an imbalance of under 0.2 electron followed the gradient poorly. In a few test crystals an s electron was worth about +3.6 mm/s of shift, and a p electron −0.4."]}, "run_times": {"this_property": ["r²SCAN+rVV10 single point with electric field gradients (16 atoms, 75 k-points): 34 s on 4 vCPUs (AMD EPYC).", "r²SCAN+rVV10 single point (16 atoms, 75 k-points): 74 s on 4 vCPUs (AMD EPYC).", "Together these used 7.2 vCPU-minutes."]}}